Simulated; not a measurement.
{"formula": "K2VTe3O12", "space_group": "R-3m", "property": "Bader charges", "method": {"name": "r²SCAN, with Bader's analysis of the density", "program": "our DFT code", "known_error": "In our tests on over 100 crystals, our DFT code's and VASP's mean charges of an element differed by 0.01 e in the median, and by about 0.3 e at most, in perchlorates, where our DFT code's match a calculation with all the electrons."}, "notes": ["Sites are numbered by element in the order of the structure's list, and are given only where an element's atoms differ by 0.05 e or more.", "A Bader charge is not an oxidation state: in a salt it's usually smaller, and in an alloy it also counts how the atoms share the space.", "Our own script averages the atoms' charges, and gives any maximum of the density on a bond between two like atoms of a non-metal or metalloid to those atoms.", "The values leave out spin–orbit coupling.", "The remaining notes are on the crystal's structure and ground state.", "r²SCAN can choose the wrong magnetic order, or give one to a crystal that really has none."], "caution": "The crystal's structure or ground state is in some doubt; see the notes after the results.", "values": {"mean_charges_e": {"K": 0.92, "V": 2.28, "Te": 3.48, "O": -1.21}, "charges_of_unlike_sites_e": {"O1": -1.18, "O2": -1.25}, "mean_basin_volumes_Å3": {"K": 22.4, "V": 6.7, "Te": 8.5, "O": 14.6}}, "structure": {"cell": {"a": 7.168, "c": 17.091}, "sites": [["K", "6c", 0, 0, 0.3661], ["V", "3a", 0, 0, 0], ["Te", "9d", 0.5, 0, 0.5], ["O", "18h", 0.1292, 0.8708, 0.9397], ["O", "18h", 0.1316, 0.8684, 0.1938]], "relaxed_in": "r²SCAN", "starting_structure": "a calculated one from the Alexandria database"}, "ground_state": {"method": "r²SCAN", "program": "our DFT code", "energy_above_hull_meV_per_atom": 2, "magnetic_order": "antiferromagnetic"}, "notes_on_the_results": {"notes": ["The remaining notes are on the crystal's structure and ground state.", "The spins lie 7.0 Å or more apart and hardly couple, so they would be paramagnetic at all but the lowest temperatures.", "Without a U, the gap in r²SCAN of a compound with moments on an open d shell can be several times too narrow."]}, "run_times": {"this_property": ["Our DFT code, r²SCAN single point with Bader charges (36 atoms, 98 k-points, spin-polarised): 39 s on 16 vCPUs (Intel Xeon)."]}}